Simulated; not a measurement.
{"material": "amorphous SiO₂/largely crystalline HfO₂ with an oxide layer of 50% Mg and 50% Th", "family": "dipole layers between amorphous silica and largely crystalline hafnia", "design": {"dopant": "Th", "codopant": "Mg", "share": 50}, "added_cations_1e14_per_cm2": {"Mg": 3.63, "Th": 3.63}, "method": "Learned potentials made this structure. NEP89 quenched the two films, and PET-MAD relaxed them, and then, with every mass set to 25 u, melted the middle of the stack at 5000 K, held it at 3200 K for 4.5 ps, cooled it to 1400 K in 9 ps and then to 100 K, and relaxed it. r²SCAN at 500 eV (PAW, Γ point, dipole correction) then relaxed it for up to 12 steps, towards 0.12 eV/Å. Atoms tagged 0 stayed where the potentials put them, and those tagged 2 moved as one body. The undoped stacks' and crystalline oxides' values were calculated beforehand in the DFT code, with the same PAW files. A threshold shift is the vacuum step of a blank, which is the same stack with a layer of HfO₂, less this stack's.", "check_against_measurements": "This method missed its check: for six elements, differences between mean shifts were 0.32 V off, where 0.25 was allowed and predicting no change gives 0.44. That supports a large change's direction, and not its size. The other quantities are unchecked. No measured shift was compared for Th.", "limits": "There is no silicon channel, gate metal or fixed charge, and the layer was put at the interface by hand. The potentials have no explicit long-range electrostatics. PET-MAD's energies favour large dipoles more than r²SCAN's do, so it probably exaggerates differences between layers. The slab's free faces can set its gap. The melt's height is fixed by an assumed volume for each oxide, which the added thickness mostly repeats.", "note": "This is one small glass. Its step scatters from glass to glass by 0.6 to 1.2 V, depending on the layer, so only the mean of many is a prediction. A state's shares are as the DFT code divides it among the atoms, and another division would give other shares.", "zero_of_the_shifts": "The blank only adds HfO₂ to HfO₂, which should shift nothing, yet its vacuum step lies 0.26 ± 0.05 V from that of the stack with no layer, for an unknown cause. So the zero of these shifts is unsure by about that much, and those from the blank were mostly more negative than the measured ones.", "threshold_shift_of_all_cells_V": {"mean": -0.279, "standard_error": 0.066, "cells": 128, "mean_from_the_stack_with_no_layer": -0.014}, "r2SCAN": {"vacuum_step_hafnia_less_silica_eV": -1.948, "slab_gap_eV": 3.745, "highest_filled_state_shares": {"Si": 0.04, "O": 0.94, "Hf": 0.0, "Mg": 0.01, "Th": 0.01}, "lowest_empty_state_shares": {"Si": 0.0, "O": 0.39, "Hf": 0.61, "Mg": 0.0, "Th": 0.0}, "threshold_shift_V": -0.194, "largest_force_left_eV_per_angstrom": 0.228, "dopants": {"Mg": {"effective_coordination_number": 3.83, "oxygen_bond_angstrom": 2.017, "share_of_its_oxygens_on_Si": 0.47, "share_of_its_oxygens_on_Hf": 0.47}, "Th": {"effective_coordination_number": 5.27, "oxygen_bond_angstrom": 2.333, "share_of_its_oxygens_on_Si": 0.47, "share_of_its_oxygens_on_Hf": 0.47}}, "Si_O_Si_bridges": 42, "oxygens_on_one_Si": 12, "O_O_bonds": 0}, "structure_from_the_learned_potentials": {"cell_angstrom": [10.5, 10.5, 29.0], "elements": "Si Si O O O Si O Si Si O O Si O O Si O O O O O O Si O O Si Si Si Si O O O Si O O O O Si O Si O O O O O Si O O O Si O O Si O Si O O Si O O O Si O Si O O O O O Si O Si O Hf O Hf O O O O O O O O O Hf Hf Hf Hf O O O O O O O Hf Hf Hf O O O O O Hf Hf O O O O Hf O Hf O O O Hf O Hf Hf O Hf O O Hf O O O O Hf Hf Hf O Hf O O O O O Hf O Hf O O O Mg O Th Mg O O Mg O Th O Th O O O O Mg Th O O O", "tags": "11010011101110000100101101000010011000100000001101111100010111110011101111111111112121212122211211222122222122221212212212121221212111212111122211111111111111111111", "positions_angstrom": [[3.415, 8.729, 13.098], [5.781, 7.566, 9.575], [6.332, 1.3, 5.255], [2.942, 7.48, 12.201], [5.314, 8.679, 8.462], [4.929, 1.329, 6.109], [4.844, 1.618, 11.966], [8.001, 3.964, 10.639], [0.214, 2.618, 13.379], [9.841, 3.925, 6.982], [6.532, 3.071, 13.71], [9.045, 1.115, 11.55], [2.453, 5.053, 13.165], [1.359, 10.039, 5.502], [8.41, 9.022, 7.449], [3.289, 8.158, 5.682], [5.456, 6.79, 6.478], [9.339, 4.851, 11.036], [3.045, 9.826, 7.695], [9.927, 9.384, 7.02], [4.564, 6.649, 10.067], [8.284, 3.799, 7.444], [2.501, 1.6, 10.483], [0.875, 2.927, 11.9], [10.483, 0.13, 6.147], [9.521, 6.249, 11.807], [7.74, 1.018, 6.029], [6.879, 6.454, 7.173], [4.402, 2.863, 6.189], [0.426, 1.409, 7.017], [10.364, 0.972, 10.587], [3.821, 6.833, 6.461], [3.861, 0.31, 5.418], [3.802, 6.311, 14.998], [1.085, 6.359, 15.053], [8.003, 7.577, 6.844], [0.567, 2.962, 7.408], [3.082, 6.84, 7.939], [0.968, 2.169, 10.438], [7.867, 2.301, 7.016], [8.279, 9.181, 9.041], [9.19, 0.723, 5.276], [6.716, 6.516, 8.792], [3.444, 5.372, 5.835], [4.472, 10.071, 8.468], [1.948, 3.514, 6.834], [10.128, 3.989, 13.985], [4.366, 10.427, 10.021], [2.856, 9.693, 6.064], [4.985, 8.679, 13.493], [6.772, 4.656, 11.346], [3.482, 5.822, 9.181], [6.571, 8.28, 10.806], [2.479, 5.475, 14.779], [8.104, 3.951, 9.036], [0.556, 2.949, 9.026], [3.469, 4.04, 6.784], [1.084, 1.849, 14.583], [7.447, 10.14, 6.811], [8.327, 10.137, 11.519], [5.682, 1.71, 13.357], [3.121, 10.178, 12.32], [2.141, 6.082, 11.932], [8.68, 6.22, 13.214], [3.98, 4.497, 8.289], [5.157, 0.792, 7.642], [2.426, 5.501, 10.402], [8.146, 2.36, 11.059], [3.68, 0.744, 11.219], [7.414, 4.981, 6.748], [8.112, 8.811, 10.593], [9.078, 7.604, 11.01], [7.688, 6.544, 19.595], [9.4, 5.274, 19.899], [7.359, 1.257, 19.695], [4.002, 2.894, 18.102], [0.136, 10.265, 18.812], [6.738, 0.524, 13.816], [7.411, 2.473, 18.14], [2.333, 5.485, 19.399], [5.836, 5.465, 19.827], [9.326, 2.385, 19.955], [2.338, 9.591, 23.736], [5.933, 7.934, 20.033], [2.336, 2.906, 22.211], [2.336, 4.121, 17.896], [5.836, 8.155, 22.216], [9.337, 9.192, 17.57], [4.086, 6.752, 21.73], [4.334, 5.43, 17.793], [9.338, 9.587, 23.741], [7.586, 9.274, 21.924], [2.336, 1.53, 23.683], [7.685, 5.069, 18.078], [2.308, 2.745, 20.051], [4.088, 0.241, 23.308], [2.137, 9.325, 18.447], [9.292, 3.856, 18.381], [2.337, 6.781, 23.686], [0.587, 9.274, 21.921], [0.59, 6.753, 21.73], [7.631, 7.802, 17.934], [0.586, 4.024, 21.918], [5.837, 2.907, 22.211], [7.588, 0.24, 23.309], [2.334, 4.339, 23.737], [7.585, 6.754, 21.73], [6.04, 3.799, 16.351], [4.085, 1.503, 21.727], [7.587, 5.49, 23.31], [0.589, 1.502, 21.725], [9.337, 2.906, 22.21], [9.362, 7.835, 20.015], [5.838, 4.335, 23.74], [5.761, 2.662, 20.075], [4.086, 5.49, 23.312], [7.588, 1.502, 21.726], [6.019, 9.084, 18.292], [0.588, 5.49, 23.308], [9.337, 6.777, 23.684], [0.725, 1.433, 19.674], [4.087, 4.025, 21.923], [2.243, 7.922, 20.046], [9.337, 8.156, 22.215], [2.375, 0.173, 19.952], [4.09, 9.277, 21.919], [9.337, 1.526, 23.679], [0.757, 2.539, 17.915], [2.338, 8.157, 22.214], [3.939, 1.43, 19.508], [0.588, 0.241, 23.307], [4.058, 8.254, 18.212], [4.1, 6.652, 19.509], [0.288, 5.141, 17.77], [5.836, 9.584, 23.745], [0.659, 7.882, 17.878], [9.338, 4.337, 23.738], [3.415, 0.343, 17.657], [5.807, 4.01, 18.393], [9.116, 3.326, 16.323], [0.509, 6.582, 19.504], [5.838, 1.525, 23.678], [7.588, 4.025, 21.921], [5.834, 6.776, 23.686], [6.837, 5.035, 13.2], [9.388, 8.048, 15.735], [6.9, 8.644, 14.504], [10.445, 1.623, 16.267], [7.886, 10.138, 18.734], [4.605, 1.597, 14.609], [0.967, 8.255, 15.548], [6.118, 9.549, 16.301], [7.246, 2.018, 15.806], [8.918, 0.371, 16.377], [2.888, 0.57, 15.44], [6.773, 6.372, 14.883], [5.579, 0.206, 19.451], [1.194, 10.016, 16.495], [9.536, 1.484, 13.072], [5.253, 5.585, 15.935], [9.469, 5.624, 15.344], [2.518, 8.989, 14.448], [0.589, 6.479, 12.051], [2.383, 4.256, 15.895]]}, "structure_after_r2SCAN": {"cell_angstrom": [10.5, 10.5, 29.0], "elements": "Si Si O O O Si O Si Si O O Si O O Si O O O O O O Si O O Si Si Si Si O O O Si O O O O Si O Si O O O O O Si O O O Si O O Si O Si O O Si O O O Si O Si O O O O O Si O Si O Hf O Hf O O O O O O O O O Hf Hf Hf Hf O O O O O O O Hf Hf Hf O O O O O Hf Hf O O O O Hf O Hf O O O Hf O Hf Hf O Hf O O Hf O O O O Hf Hf Hf O Hf O O O O O Hf O Hf O O O Mg O Th Mg O O Mg O Th O Th O O O O Mg Th O O O", "tags": "11010011101110000100101101000010011000100000001101111100010111110011101111111111112121212122211211222122222122221212212212121221212111212111122211111111111111111111", "positions_angstrom": [[3.057, 8.859, 12.92], [5.75, 7.549, 9.564], [6.332, 1.3, 5.255], [2.701, 7.64, 11.939], [5.314, 8.679, 8.462], [4.929, 1.329, 6.109], [4.676, 1.814, 11.707], [7.874, 3.872, 10.609], [0.173, 2.622, 13.316], [9.841, 3.925, 6.982], [6.36, 3.214, 13.5], [8.949, 1.082, 11.515], [2.324, 5.255, 13.083], [1.359, 10.039, 5.502], [8.41, 9.022, 7.449], [3.289, 8.158, 5.682], [5.456, 6.79, 6.478], [9.234, 4.674, 11.088], [3.045, 9.826, 7.695], [9.927, 9.384, 7.02], [4.546, 6.622, 10.068], [8.284, 3.799, 7.444], [2.41, 1.582, 10.246], [0.91, 2.874, 11.869], [10.483, 0.13, 6.147], [9.368, 6.153, 11.688], [7.74, 1.018, 6.029], [6.879, 6.454, 7.173], [4.402, 2.863, 6.189], [0.426, 1.409, 7.017], [10.256, 0.99, 10.539], [3.821, 6.833, 6.461], [3.861, 0.31, 5.418], [3.33, 6.662, 15.012], [0.665, 6.666, 14.742], [8.003, 7.577, 6.844], [0.567, 2.962, 7.408], [3.082, 6.84, 7.939], [0.899, 2.149, 10.395], [7.867, 2.301, 7.016], [8.279, 9.181, 9.041], [9.19, 0.723, 5.276], [6.716, 6.516, 8.792], [3.444, 5.372, 5.835], [4.472, 10.071, 8.468], [1.948, 3.514, 6.834], [10.063, 3.993, 13.888], [4.336, 10.388, 10.021], [2.856, 9.693, 6.064], [4.572, 8.871, 13.482], [6.617, 4.639, 11.168], [3.465, 5.814, 9.162], [6.506, 8.29, 10.808], [2.075, 5.784, 14.644], [8.104, 3.951, 9.036], [0.556, 2.949, 9.026], [3.469, 4.04, 6.784], [1.023, 1.849, 14.507], [7.447, 10.14, 6.811], [8.331, 10.053, 11.537], [5.5, 1.882, 13.088], [2.918, 10.364, 12.21], [1.987, 6.172, 11.781], [8.456, 6.183, 13.046], [3.98, 4.497, 8.289], [5.157, 0.792, 7.642], [2.348, 5.516, 10.318], [7.955, 2.257, 11.015], [3.563, 0.82, 11.066], [7.414, 4.981, 6.748], [8.06, 8.768, 10.567], [8.936, 7.469, 10.844], [6.9, 6.809, 19.225], [8.676, 5.543, 19.593], [6.687, 1.454, 19.406], [3.325, 2.968, 17.741], [-0.537, 10.485, 18.434], [6.494, 0.649, 13.536], [6.788, 2.694, 17.878], [1.621, 5.672, 19.145], [5.147, 5.659, 19.544], [8.656, 2.622, 19.661], [1.626, 9.829, 23.405], [5.195, 8.162, 19.703], [1.624, 3.144, 21.879], [1.71, 4.268, 17.657], [5.123, 8.393, 21.885], [8.609, 9.268, 17.422], [3.374, 6.99, 21.399], [3.614, 5.518, 17.571], [8.625, 9.825, 23.41], [6.874, 9.512, 21.592], [1.623, 1.768, 23.352], [6.952, 5.308, 17.796], [1.636, 2.957, 19.73], [3.376, 0.479, 22.976], [1.549, 9.479, 18.149], [8.559, 4.097, 18.117], [1.624, 7.019, 23.354], [-0.126, 9.512, 21.589], [-0.123, 6.991, 21.398], [6.72, 8.044, 17.52], [-0.126, 4.262, 21.586], [5.124, 3.145, 21.879], [6.875, 0.478, 22.978], [1.622, 4.577, 23.406], [6.873, 6.992, 21.398], [5.402, 3.951, 16.076], [3.373, 1.741, 21.395], [6.875, 5.728, 22.978], [-0.123, 1.74, 21.394], [8.624, 3.144, 21.879], [8.624, 8.119, 19.504], [5.126, 4.573, 23.408], [5.076, 2.876, 19.75], [3.374, 5.728, 22.98], [6.876, 1.74, 21.395], [5.14, 9.432, 17.976], [-0.125, 5.728, 22.977], [8.625, 7.015, 23.352], [0.035, 1.639, 19.331], [3.375, 4.263, 21.591], [1.536, 8.128, 19.752], [8.624, 8.394, 21.883], [1.685, 0.404, 19.572], [3.378, 9.515, 21.588], [8.624, 1.764, 23.348], [0.136, 2.688, 17.588], [1.626, 8.395, 21.882], [3.302, 1.609, 19.232], [-0.125, 0.479, 22.975], [3.339, 8.305, 17.864], [3.415, 6.788, 19.215], [-0.381, 5.337, 17.502], [5.124, 9.822, 23.413], [0.026, 8.076, 17.568], [8.625, 4.575, 23.406], [3.225, 0.289, 17.518], [5.112, 4.183, 18.063], [8.436, 3.67, 16.073], [-0.168, 6.776, 19.173], [5.126, 1.763, 23.346], [6.875, 4.263, 21.589], [5.122, 7.014, 23.354], [6.569, 5.19, 12.973], [8.782, 8.28, 15.526], [6.551, 8.831, 14.429], [10.237, 1.358, 16.061], [7.128, 10.365, 18.385], [4.396, 1.819, 14.324], [0.402, 8.531, 15.283], [5.396, 10.024, 16.016], [6.801, 2.139, 15.603], [8.446, 0.48, 16.116], [2.889, 0.506, 15.201], [6.325, 6.558, 14.518], [4.944, 0.386, 19.414], [0.969, 10.201, 16.27], [9.471, 1.506, 13.007], [4.87, 5.788, 15.619], [9.209, 5.624, 15.127], [2.018, 9.112, 14.153], [0.421, 6.454, 11.881], [1.773, 4.572, 15.708]]}, "run_times": ["melt and quench of 2 cells with the learned potential PET-MAD, 64 runs (164 atoms): 2,047 to 6,307 s each on 4 vCPUs (AMD EPYC, Intel Xeon).", "r²SCAN relaxation, 128 runs (164 atoms): 174 to 1,179 s each on 16 vCPUs (AMD EPYC, Intel Xeon).", "HSE06 single point, 4 runs (164 atoms): 700 to 747 s each on 16 vCPUs (AMD EPYC)."]}